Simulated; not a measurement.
{"formula": "FeF2", "space_group": "Pbca", "property": "magnetic ordering temperature, exchange couplings and magnons", "method": {"name": "r²SCAN+U (U = 2.5 eV on Fe) fit to collinear orders' energies, with a classical Monte Carlo", "program": "The DFT code and UppASD 6.0.2", "known_error": "On oxides and fluorides with a U it was mostly too low, and came within a quarter of the measured ordering temperature for 7 of 9 in our first test but only 1 of 11 in a second, where it gave 0.1 to 2 times the measured one, and it was far too high for a ferromagnetic iodide."}, "notes": ["The couplings are from the energies of collinear orders, with the relaxed crystal held. 15 runs were made, in cells of up to 24 atoms. The k-meshes have 48 to 96 points.", "The magnons are from linear spin-wave theory without anisotropy.", "The Curie–Weiss temperature is much rougher than an ordering temperature, and can have the wrong sign where couplings compete.", "A coupling's neighbours are the number of such pairs that an atom of its first site has, on average.", "With the same couplings, quantum spins S would have mean-field and Curie–Weiss temperatures (S + 1)/S times as large as these classical ones.", "With a U the couplings and magnons may still be too strong. Classical spins order too low, which can hide that in the temperature.", "The remaining notes are on the crystal's structure and ground state.", "In our tests on five chlorides and bromides, the gap in r²SCAN with a U was up to 1.5 eV too narrow. We have tested no fluoride, whose gap may be several eV too narrow.", "r²SCAN+U can choose the wrong magnetic order, or give one to a crystal that really has none.", "With a U, an order of the d orbitals can distort a crystal far more than it really does."], "caution": "Some of these results are doubtful; see the notes after them.", "values": {"neel_temperature_K": 31, "mean_field_temperature_K": 44, "curie_weiss_temperature_K": -69, "model_keeps_the_order": true, "magnon_bandwidth_meV": 7.2, "fastest_magnon_speed_km_per_s": 2.8, "slowest_magnon_speed_km_per_s": 1.4, "mean_spins_with_what_they_induce_μB": {"Fe": 4.0}, "chief_couplings": [{"pair": "Fe–Fe", "distance_Å": 3.61, "neighbours": 4, "spins": "opposed", "J_meV": -1.75}, {"pair": "Fe–Fe", "distance_Å": 3.63, "neighbours": 4, "spins": "opposed", "J_meV": -1.9}, {"pair": "Fe–Fe", "distance_Å": 3.65, "neighbours": 4, "spins": "parallel", "J_meV": -0.77}, {"pair": "Fe–Fe", "distance_Å": 6.25, "neighbours": 4, "spins": "parallel", "J_meV": -0.04}]}, "measured": ["Measured on FeF2 (body-centred tetragonal, P42/mnm): Curie-Weiss temperature -117 K.", "Measured on FeF2 (P42/mnm): Néel temperature 79 K.", "Measured on FeF2 (phase not stated): Néel temperature 79 K (body-centred tetragonal magnetic ion lattice).", "Measured on FeF2 (P42/mnm): Néel temperature 78 K (crystalline).", "Measured on FeF2 (P42/mnm): highest magnon energy 9.79 meV (by inelastic neutron scattering)."], "structure": {"cell": {"a": 5.074, "b": 5.201, "c": 5.132}, "sites": [["Fe", "4a", 0, 0, 0], ["F", "8c", 0.1676, 0.1555, 0.3479]], "relaxed_in": "r²SCAN+U (U = 2.5 eV on Fe)", "starting_structure": "a calculated one from the Alexandria database"}, "ground_state": {"method": "r²SCAN+U", "program": "dft", "energy_above_hull_meV_per_atom": 29, "magnetic_order": "antiferromagnetic"}, "notes_on_the_results": {"notes": ["They are fitted to E = −Σ J e·e over pairs of unit vectors, so a positive J favours parallel spins. There are 7 couplings, out to 6.3 Å, which take in those of longer bonds. Of the couplings, 3 are too small to tell from none, and taken as none. The fit has no separate term for one bond within that reach, at 6.25 Å, so its coupling is either missing or taken in by others. The fit misses the energies by 0.06 meV per spin, where those energies span 15 meV per spin.", "All of one atom's couplings add up to: Fe +11.4 meV. In such a sum each counts as positive where it favours this order. In the model, parallel spins lie 15 meV per spin above this order, with the structure held.", "In the model this order is stable against every small turn, so no spiral, canting or other order lies lower.", "The remaining notes are on the crystal's structure and ground state.", "The crystal's relaxation began in space group Pa-3 with 12 atoms in the primitive cell, and didn't keep that symmetry.", "The crystal lies 29 meV per atom above another structure of this formula, a measured one (COD 9007536) in space group P4_2/mnm."]}, "run_times": {"this_property": ["r²SCAN+U single point, 14 runs (spin-polarised): from 18 s (12 atoms, 96 k-points) to 1.8 min (24 atoms, 48 k-points) on 4 vCPUs (Intel Xeon), summing to 16 min.", "r²SCAN+U single point (24 atoms, 4×4×4 k-mesh, spin-polarised): 51 s on 16 vCPUs (Intel Xeon).", "UppASD, classical Heisenberg Monte Carlo temperature scan with the model's ground state and spin waves (4 spins and 32 couplings per cell, supercells of some thousands of spins): 15 s on 16 vCPUs (Intel Xeon).", "Together these used 82 vCPU-minutes."]}}